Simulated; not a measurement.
{"material": "amorphous Nb₀.₈Zr₀.₂O₂.₄ on monolayer WSe₂", "family": "amorphous insulators on monolayer channels", "design": {"channel": "WSe2", "host": "Nb", "guest": "Zr", "share": 0.2, "nitrogen": 0}, "what": "one cell of amorphous Nb₀.₈Zr₀.₂O₂.₄", "formula": "Nb24Zr6O72", "method": "Quenched from the melt with the learned potential PET-MAD, which also gave the vibrations, and relaxed with its cell in r²SCAN (our DFT code). The gap with vibrations is from one snapshot, so its difference from the gap at rest is noisy. A gap is at Γ. It passes over one filled level for every 20 anions, and up to as many empty ones that are spread over fewer than ten atoms. Our DFT code is version 0.2.0, and VASP is version 6.6.1, in our patched build r10. PET-MAD gives forces in two ways, as the gradient of its energy and by a quicker direct prediction, which needn't agree with it. This cell was quenched with the gradient, and the glasses in the method's own check against measurements with the direct forces. The optical permittivity is from r²SCAN in VASP.", "check_against_measurements": {"summary": "This method failed its check, against 20 barriers for holes by photoemission on MoS₂ and WS₂ of one or more layers. A change of insulator was 1.31 eV off (root mean square), where 0.5 was allowed and predicting no change gives 1.28. The values were 1.0 eV off, and the worst, one each of TiO₂ and ZnO, 2.5 eV. Three changes of channel on silica were 0.95 eV off, against 0.57. Six conduction edges by internal photoemission were from 0.4 eV too low to 1.4 eV too high. These figures are from before hydrogen was tethered to the anions in the melt. The channel's gap, which the barrier for electrons subtracts, is unchecked, as are the density, the permittivity and the bonds.", "properties": {}}, "caveats": ["By our own rule, a cell is partly crystallised if its cations' strongest Bragg peak is over half a perfect crystal's. Glassy ones have 0.15 to 0.4 of it, and some lie between.", "The hybrid's gaps of these glasses can miss those of real films by about 2 eV either way. Silica's is 9.9 eV against a measured 8.9 (Afanas'ev and Stesmans, 2000)."], "quench_ps": 14.4, "partly_crystallised": false, "density_g_cm3": 4.114, "optical_permittivity_zz": 4.219, "gap_ev": {"r2scan": 3.666, "hse06": 4.702, "dielectric_dependent_pbe0": 5.348, "dielectric_dependent_pbe0_with_vibrations": 5.06}, "cations": {"Nb": {"anions_around": 5.25, "median_bond_angstrom": 1.921}, "Zr": {"anions_around": 5.833, "median_bond_angstrom": 2.076}}, "largest_force_left_ev_angstrom": 0.053, "structure_from_learned_potential": {"lattice_angstrom": [[11.759, 0.0, 0.0], [0.0, 11.759, 0.0], [0.0, 0.0, 11.759]], "sites_fractional": [["Nb", 0.813, 0.351, 0.8929], ["O", 0.8611, 0.91, 0.6701], ["Nb", 0.0769, 0.3345, 0.7098], ["O", 0.726, 0.6759, 0.1646], ["Zr", 0.6318, 0.6962, 0.8559], ["O", 0.8972, 0.0272, 0.9051], ["O", 0.9625, 0.3733, 0.8068], ["Nb", 0.4336, 0.1676, 0.3142], ["O", 0.9229, 0.7714, 0.8488], ["O", 0.808, 0.8802, 0.3658], ["O", 0.23, 0.6301, 0.9119], ["Nb", 0.5519, 0.171, 0.9372], ["O", 0.651, 0.0123, 0.4733], ["O", 0.9924, 0.5892, 0.9647], ["O", 0.9551, 0.7302, 0.1275], ["Nb", 0.3908, 0.7293, 0.4621], ["Zr", 0.0963, 0.6218, 0.5606], ["Nb", 0.4947, 0.52, 0.6473], ["Nb", 0.959, 0.8876, 0.4239], ["Nb", 0.849, 0.6135, 0.0757], ["O", 0.4101, 0.3855, 0.6327], ["O", 0.1191, 0.4665, 0.6304], ["O", 0.4179, 0.6487, 0.6158], ["O", 0.6466, 0.9126, 0.2115], ["O", 0.9798, 0.0367, 0.4631], ["O", 0.7599, 0.6415, 0.9457], ["O", 0.8744, 0.2274, 0.9683], ["O", 0.5426, 0.7277, 0.3867], ["O", 0.4044, 0.014, 0.2827], ["Nb", 0.9667, 0.2133, 0.4264], ["O", 0.2347, 0.6941, 0.5072], ["O", 0.2941, 0.1867, 0.2166], ["Zr", 0.6912, 0.7501, 0.3106], ["Nb", 0.1647, 0.2636, 0.1995], ["O", 0.3191, 0.9346, 0.7689], ["O", 0.1938, 0.971, 0.1651], ["O", 0.5373, 0.062, 0.6654], ["Nb", 0.346, 0.4677, 0.2815], ["Nb", 0.0788, 0.8364, 0.1351], ["O", 0.4081, 0.1789, 0.4648], ["Nb", 0.3623, 0.5806, 0.9852], ["O", 0.8847, 0.5158, 0.2041], ["O", 0.2227, 0.7609, 0.1534], ["Nb", 0.2033, 0.0542, 0.7685], ["O", 0.3277, 0.8112, 0.343], ["O", 0.0446, 0.1864, 0.1138], ["O", 0.4377, 0.8798, 0.0917], ["O", 0.2791, 0.1345, 0.6561], ["O", 0.0752, 0.6945, 0.7242], ["Nb", 0.8937, 0.5046, 0.3629], ["O", 0.5634, 0.5495, 0.7835], ["O", 0.0186, 0.2703, 0.5604], ["O", 0.9783, 0.9618, 0.0982], ["O", 0.8104, 0.4493, 0.0072], ["O", 0.0293, 0.5632, 0.4089], ["Zr", 0.3075, 0.2825, 0.9296], ["O", 0.4379, 0.3442, 0.2876], ["O", 0.4829, 0.6716, 0.9535], ["O", 0.5891, 0.1583, 0.2867], ["Nb", 0.9177, 0.1052, 0.0731], ["Nb", 0.7718, 0.5232, 0.6218], ["O", 0.9925, 0.7828, 0.5392], ["O", 0.5112, 0.0144, 0.9109], ["O", 0.926, 0.3397, 0.3398], ["O", 0.8107, 0.1267, 0.6874], ["O", 0.1083, 0.8227, 0.9711], ["O", 0.7644, 0.4285, 0.7429], ["O", 0.6537, 0.088, 0.0488], ["Nb", 0.9001, 0.7558, 0.6981], ["O", 0.1986, 0.4038, 0.285], ["Nb", 0.4614, 0.9238, 0.6957], ["Nb", 0.7, 0.1292, 0.5691], ["O", 0.2114, 0.3338, 0.0605], ["Nb", 0.9352, 0.0348, 0.7585], ["O", 0.3862, 0.4438, 0.9207], ["Nb", 0.0768, 0.6932, 0.8886], ["O", 0.6213, 0.5295, 0.5534], ["O", 0.0512, 0.1575, 0.7482], ["O", 0.7486, 0.687, 0.7072], ["Zr", 0.4365, 0.2177, 0.6372], ["O", 0.9164, 0.5994, 0.62], ["O", 0.7908, 0.631, 0.3871], ["Zr", 0.7104, 0.0436, 0.3105], ["O", 0.7981, 0.1667, 0.4418], ["O", 0.6676, 0.2749, 0.8888], ["O", 0.0509, 0.8494, 0.3064], ["O", 0.0775, 0.9498, 0.7466], ["O", 0.6061, 0.2516, 0.5846], ["O", 0.4439, 0.2221, 0.8148], ["O", 0.5564, 0.8202, 0.7559], ["Nb", 0.5847, 0.9393, 0.0474], ["O", 0.2337, 0.1207, 0.9056], ["O", 0.4234, 0.865, 0.5537], ["Nb", 0.321, 0.8914, 0.2022], ["O", 0.6614, 0.8397, 0.9643], ["O", 0.3652, 0.5505, 0.1452], ["O", 0.3816, 0.561, 0.3986], ["O", 0.0944, 0.1918, 0.337], ["O", 0.4485, 0.2302, 0.0351], ["O", 0.2071, 0.3271, 0.7961], ["O", 0.8354, 0.1086, 0.2084], ["O", 0.8234, 0.4345, 0.5031]]}, "structure_after_r2scan": {"lattice_angstrom": [[11.956, -0.668, 0.045], [-0.668, 11.932, 0.093], [0.045, 0.093, 11.154]], "sites_fractional": [["Nb", 0.8212, 0.3536, 0.9041], ["O", 0.8761, 0.8949, 0.6441], ["Nb", 0.0721, 0.3463, 0.7159], ["O", 0.7244, 0.6877, 0.1812], ["Zr", 0.6427, 0.7009, 0.8465], ["O", 0.8803, 0.0234, 0.8967], ["O", 0.9726, 0.392, 0.8285], ["Nb", 0.4441, 0.1834, 0.2742], ["O", 0.937, 0.7686, 0.8552], ["O", 0.8106, 0.8917, 0.3929], ["O", 0.2193, 0.6139, 0.9097], ["Nb", 0.5496, 0.162, 0.9456], ["O", 0.6214, 0.0176, 0.4351], ["O", 0.986, 0.5985, 0.9966], ["O", 0.9478, 0.7441, 0.1516], ["Nb", 0.4004, 0.7277, 0.4746], ["Zr", 0.0971, 0.627, 0.5596], ["Nb", 0.4811, 0.4935, 0.6673], ["Nb", 0.9509, 0.9146, 0.463], ["Nb", 0.8382, 0.6218, 0.0909], ["O", 0.4046, 0.3529, 0.6235], ["O", 0.1284, 0.4833, 0.6438], ["O", 0.4139, 0.6132, 0.6204], ["O", 0.6407, 0.9036, 0.2178], ["O", 0.976, 0.0626, 0.5104], ["O", 0.7535, 0.6461, 0.9546], ["O", 0.8689, 0.2284, 0.9827], ["O", 0.5541, 0.7285, 0.4192], ["O", 0.4344, 0.0322, 0.2216], ["Nb", 0.9548, 0.2312, 0.4206], ["O", 0.2422, 0.6903, 0.4988], ["O", 0.2807, 0.1829, 0.2218], ["Zr", 0.6992, 0.7597, 0.3341], ["Nb", 0.1714, 0.2656, 0.1842], ["O", 0.3216, 0.9023, 0.8039], ["O", 0.2128, 0.974, 0.1659], ["O", 0.533, 0.0506, 0.6553], ["Nb", 0.3534, 0.4749, 0.2569], ["Nb", 0.0736, 0.8551, 0.165], ["O", 0.4121, 0.1652, 0.4346], ["Nb", 0.3588, 0.5708, 0.944], ["O", 0.8373, 0.5176, 0.2221], ["O", 0.1991, 0.7678, 0.2062], ["Nb", 0.2225, 0.013, 0.7863], ["O", 0.3698, 0.8397, 0.3599], ["O", 0.0651, 0.196, 0.0729], ["O", 0.4224, 0.8397, 0.0864], ["O", 0.2905, 0.0932, 0.6595], ["O", 0.0827, 0.7003, 0.7289], ["Nb", 0.8719, 0.5169, 0.3848], ["O", 0.6011, 0.5417, 0.7771], ["O", 0.0165, 0.2973, 0.5562], ["O", 0.0036, 0.9687, 0.0796], ["O", 0.8047, 0.4539, 0.0142], ["O", 0.0191, 0.5723, 0.408], ["Zr", 0.3206, 0.2753, 0.9074], ["O", 0.4389, 0.3585, 0.272], ["O", 0.4679, 0.6772, 0.8927], ["O", 0.6014, 0.2023, 0.27], ["Nb", 0.9315, 0.0994, 0.0522], ["Nb", 0.7461, 0.5255, 0.641], ["O", 0.0116, 0.7854, 0.5383], ["O", 0.5164, 0.999, 0.9054], ["O", 0.915, 0.3565, 0.3476], ["O", 0.7839, 0.0895, 0.6722], ["O", 0.1293, 0.8184, 0.9877], ["O", 0.767, 0.4173, 0.752], ["O", 0.6323, 0.0776, 0.0768], ["Nb", 0.9193, 0.7493, 0.6948], ["O", 0.2044, 0.4074, 0.272], ["Nb", 0.4762, 0.9167, 0.7334], ["Nb", 0.6826, 0.1166, 0.5495], ["O", 0.2583, 0.3461, 0.0506], ["Nb", 0.9246, 0.0419, 0.7392], ["O", 0.3927, 0.4482, 0.851], ["Nb", 0.0807, 0.6943, 0.9051], ["O", 0.6003, 0.5021, 0.5578], ["O", 0.001, 0.1806, 0.7469], ["O", 0.7555, 0.6898, 0.7004], ["Zr", 0.4393, 0.1956, 0.613], ["O", 0.9102, 0.5934, 0.6304], ["O", 0.7879, 0.643, 0.4162], ["Zr", 0.6908, 0.0702, 0.2701], ["O", 0.7935, 0.16, 0.4219], ["O", 0.6714, 0.2602, 0.9014], ["O", 0.0391, 0.9035, 0.3249], ["O", 0.0718, 0.9703, 0.7486], ["O", 0.6076, 0.2406, 0.5705], ["O", 0.4539, 0.2074, 0.8122], ["O", 0.5962, 0.8392, 0.7515], ["Nb", 0.569, 0.9178, 0.0615], ["O", 0.2425, 0.1127, 0.9103], ["O", 0.4215, 0.8378, 0.5984], ["Nb", 0.3226, 0.8854, 0.2071], ["O", 0.6493, 0.8297, 0.9787], ["O", 0.3853, 0.5574, 0.1092], ["O", 0.3812, 0.5765, 0.373], ["O", 0.0682, 0.2045, 0.3145], ["O", 0.453, 0.2244, 0.0462], ["O", 0.2011, 0.3084, 0.7884], ["O", 0.848, 0.0915, 0.1928], ["O", 0.7934, 0.4353, 0.5138]]}, "run_times": ["r²SCAN and HSE06 on the channel in our DFT code, 2 runs (3 to 12 atoms): 24 to 45 s each on 16 vCPUs (AMD EPYC, Intel Xeon).", "melt and quench of the film with PET-MAD, 16 runs (131 atoms): 1,866 to 2,802 s each on 4 vCPUs (AMD EPYC).", "relaxation of the sheet on the film with PET-MAD and D3, 16 runs (167 atoms): 266 to 1,051 s each on 4 vCPUs (AMD EPYC).", "r²SCAN+rVV10 relaxation of the stack in our DFT code, 16 runs (167 atoms): 84 to 233 s each on 16 vCPUs (AMD EPYC, Intel Xeon).", "melt, quench and vibrations of the glass with PET-MAD, on its energy's gradient, 6 runs (102 atoms): 3,390 to 3,576 s each on 4 vCPUs (AMD EPYC).", "r²SCAN relaxation of the glass in our DFT code, 6 runs (102 atoms): 230 to 546 s each on 16 vCPUs (AMD EPYC, Intel Xeon).", "levels of the glass in our DFT code, once with HSE06 and twice with dielectric-dependent PBE0, 6 runs (102 atoms): 256 to 378 s each on 16 vCPUs (AMD EPYC, Intel Xeon)."]}